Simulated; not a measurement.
{"formula": "AgCr5S8", "space_group": "P2_1/m", "property": "electric field gradients and quadrupole couplings", "method": {"name": "r²SCAN", "program": "dft", "known_error": "In our tests on 74 crystals, none a known magnet or with a U, 83 quadrupole couplings lay typically 10% from the measured ones, but small ones can be far off, and in four salts with nearly degenerate d orbitals Fe's Mössbauer splittings were mostly 1.6 to 3 times too large."}, "notes": ["The gradients are for atoms at rest. Vzz is the tensor's principal value of largest size. A coupling is the size of eQVzz/h, for the isotope's tabulated quadrupole moment Q (Stone, IAEA, INDC(NDS)-0833, 2021). A site's number counts its element's sites in the structure's order.", "The gradients are those of the magnetic state, whose order, uneven filling of the orbitals or slight distortion can give a site a gradient or an asymmetry that the structure's symmetry forbids. Where it makes a site's atoms differ, the largest is given. An NQR line leaves out the hyperfine field of that order, which would split it.", "The remaining notes are on the crystal's structure and ground state.", "r²SCAN can choose the wrong magnetic order, or give one to a crystal that really has none."], "caution": "The crystal's structure or ground state is in some doubt; see the notes after the results.", "values": {"sites": {"Ag": {"Vzz_1e21_V_per_m2": -10.1, "asymmetry": 0.2}, "Cr1": {"Vzz_1e21_V_per_m2": -2.02, "asymmetry": 0.27, "isotope": "53Cr", "quadrupole_coupling_size_MHz": 7.34, "highest_NQR_line_MHz": 3.72}, "Cr2": {"Vzz_1e21_V_per_m2": 2.1, "asymmetry": 0.39, "isotope": "53Cr", "quadrupole_coupling_size_MHz": 7.62, "highest_NQR_line_MHz": 3.91}, "Cr3": {"Vzz_1e21_V_per_m2": 1.79, "asymmetry": 0.47, "isotope": "53Cr", "quadrupole_coupling_size_MHz": 6.49, "highest_NQR_line_MHz": 3.36}, "Cr4": {"Vzz_1e21_V_per_m2": -3.03, "asymmetry": 0.1, "isotope": "53Cr", "quadrupole_coupling_size_MHz": 11.0, "highest_NQR_line_MHz": 5.5}, "S1": {"Vzz_1e21_V_per_m2": -4.64, "asymmetry": 0.22, "Vzz_axis": "at 85° to its shortest bond (to Cr)", "isotope": "33S", "quadrupole_coupling_size_MHz": 7.78, "highest_NQR_line_MHz": 3.92}, "S2": {"Vzz_1e21_V_per_m2": -1.27, "asymmetry": 0.43, "Vzz_axis": "at 72° to its shortest bond (to Cr)", "isotope": "33S", "quadrupole_coupling_size_MHz": 2.14, "highest_NQR_line_MHz": 1.1}, "S3": {"Vzz_1e21_V_per_m2": -2.98, "asymmetry": 0.37, "Vzz_axis": "at 67° to its shortest bond (to Cr)", "isotope": "33S", "quadrupole_coupling_size_MHz": 5.01, "highest_NQR_line_MHz": 2.56}, "S4": {"Vzz_1e21_V_per_m2": -4.94, "asymmetry": 0.23, "Vzz_axis": "at 85° to its shortest bond (to Cr)", "isotope": "33S", "quadrupole_coupling_size_MHz": 8.28, "highest_NQR_line_MHz": 4.18}, "S5": {"Vzz_1e21_V_per_m2": -2.87, "asymmetry": 0.69, "Vzz_axis": "at 64° to its shortest bond (to Cr)", "isotope": "33S", "quadrupole_coupling_size_MHz": 4.82, "highest_NQR_line_MHz": 2.59}, "S6": {"Vzz_1e21_V_per_m2": 3.86, "asymmetry": 0.04, "Vzz_axis": "towards a neighbouring Cr", "isotope": "33S", "quadrupole_coupling_size_MHz": 6.48, "highest_NQR_line_MHz": 3.24}}}, "structure": {"cell": {"a": 5.951, "b": 6.94, "c": 12.467, "beta": 97.01}, "sites": [["Ag", "2e", 0.3515, 0.25, 0.5308], ["Cr", "2a", 0, 0, 0], ["Cr", "2e", 0.4584, 0.25, 0.7799], ["Cr", "2e", 0.5441, 0.25, 0.2221], ["Cr", "4f", 0.0788, 0.502, 0.2346], ["S", "2e", 0.1291, 0.25, 0.8859], ["S", "2e", 0.2587, 0.25, 0.3374], ["S", "2e", 0.7428, 0.25, 0.6597], ["S", "2e", 0.8708, 0.25, 0.115], ["S", "4f", 0.2512, -0.0006, 0.6764], ["S", "4f", 0.3582, 0.0008, 0.1116]], "relaxed_in": "r²SCAN", "starting_structure": "a calculated one from the Materials Project"}, "ground_state": {"method": "r²SCAN", "program": "dft", "energy_above_hull_meV_per_atom": 22, "magnetic_order": "antiferromagnetic", "kind_of_order_is_decided_in_this_method": false}, "notes_on_the_results": {"notes": ["By Löwdin's projections, S1's p orbital along the axis of Vzz holds 1.64 electrons, and the two across it 1.54 each on average; S4's p orbital along the axis of Vzz holds 1.64 electrons, and the two across it 1.54 each on average; S6's p orbital along the axis of Vzz holds 1.52 electrons, and the two across it 1.60 each on average. These counts move charge from anions to cations, so they compare only between sites with like neighbours, and to about 0.03 electron. In our tests an imbalance of under 0.2 electron followed the gradient poorly.", "The remaining notes are on the crystal's structure and ground state.", "The magnetic order is undecided, since the lowest states are too close to rank with confidence.", "Against the structure on which the magnetic orders were first compared, the lowest one's relaxation strains the crystal by up to 1.2% and shifts atoms by up to 0.10 Å.", "Without a U, the gap in r²SCAN of a compound with moments on an open d shell can be several times too narrow."]}, "run_times": {"this_property": ["r²SCAN single point with electric field gradients (56 atoms, 48 k-points, spin-polarised): 3.1 min on 16 vCPUs (AMD EPYC).", "r²SCAN single point (56 atoms, 48 k-points, spin-polarised): 3.8 min on 16 vCPUs (AMD EPYC).", "Together these used 1.8 vCPU-hours."]}}